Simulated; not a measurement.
{"material": "Si₀.₇₁₈₇₅Ge₀.₂₈₁₂₅/Si₀.₄₃₇₅Ge₀.₅₆₂₅ on Si₀.₇₅Ge₀.₂₅(001)", "family": "junctions of silicon, germanium and tin", "design": {"substrate": "Si0.75Ge0.25", "face": "001", "first": "Si0.71875Ge0.28125", "second": "Si0.4375Ge0.5625"}, "junction": "Si₀.₇₁₈₇₅Ge₀.₂₈₁₂₅/Si₀.₄₃₇₅Ge₀.₅₆₂₅ on Si₀.₇₅Ge₀.₂₅(001)", "substrate": "Si0.75Ge0.25", "face": "001", "method": "VASP. Each layer is strained to the substrate's lattice and relaxed in r²SCAN+rVV10. Its band edges are HSE06's, plus the shift that spin–orbit coupling gives the valence edge in r²SCAN. A superlattice of the two, relaxed in r²SCAN, lines them up. An alloy's conduction edge is the centre of its lowest unfolded valley. Its valence edge comes from the centre of its cell's three top levels, split again by the standard three-band formula, with its parents' calculated splitting under this strain and the cell's own strength of spin–orbit coupling.", "check_against_measurements": {"summary": "Against 19 measured junctions on (001), the barrier for holes missed by 0.10 eV on average, which passed narrowly. Most were measured by only one laboratory each, 17 have pure silicon as one side, and only three differ in tin, by up to 10%. The four barriers for electrons all join silicon to alloys with at most 35% germanium, so those in germanium-rich or tin alloys are unchecked, as are junctions of germanium with its tin alloys, the (110) face and the gaps.", "properties": {"barrier for holes": {"bar": "met", "least_change_taken_as_resolved": "0.2 eV"}, "barrier for electrons": {"bar": "missed, with only four measured junctions against the six needed, though those were 0.05 eV off on average", "least_change_taken_as_resolved": "0.2 eV"}}}, "limits": "The atoms are at rest and the interfaces abrupt. Each layer is taken as coherent and uniform, whether or not it could be grown so. This method's gaps are mostly too small, by up to about 0.3 eV in cubic III–V compounds, 0.5 in cubic II–VI ones and 0.9 in ZnO, so it can close a narrow gap that is really open. Against the centre of the top levels in cells of 256 atoms, in r²SCAN without spin–orbit coupling, an alloy's valence edge was mostly within 0.04 eV, but up to 0.12 too low in alloys of very unlike anions, whose highest, partly localised level lay up to 0.18 above it. The small cell also mixes the valleys, so the conduction edge can lie 0.3 eV above the cell's lowest level, and is then uncertain by about 0.1.", "definition": "A barrier is the step in energy that a carrier meets in passing from the first layer into the second, as the mean of the superlattice's two interfaces. For electrons it is the second layer's conduction edge less the first's, and for holes the first layer's valence edge less the second's.", "barriers_eV": {"HSE06": {"electrons": 0.127, "holes": -0.266}, "HSE06 with spin–orbit coupling": {"electrons": 0.127, "holes": -0.289}}, "alignment_as_calculated": "of type II, with electrons in the first layer and holes in the second, whose edges lie 0.73 eV apart, though its smaller barrier is near enough to zero for the method's error to change the type", "first_layer": {"material": "Si0.71875Ge0.28125", "cell": "one special quasirandom structure of 32 atoms", "unstrained_a_by_Vegards_law_A": 5.493, "mean_strain_in_plane_percent": -0.13, "strain_along_growth_axis_percent": -0.11, "mean_tensile_stress_in_plane_GPa": -0.0, "mean_bond_lengths_A": {"Ge–Ge": 2.422, "Si–Ge": 2.393, "Si–Si": 2.355}, "band_gap_eV": {"HSE06": 1.058, "HSE06 with spin–orbit coupling": 1.016}, "HSE06_valleys_above_conduction_edge_eV": {"Δ": [0.02, 0.02, 0.0], "X": [0.13, 0.12, 0.08], "L": [0.75, 0.75, 0.74, 0.75], "Γ": [2.05]}, "splitting_of_top_two_valence_bands_from_its_parents_under_this_strain_eV": 0.012, "small_cells_own_highest_level_above_the_valence_edge_eV": 0.0, "structure_before_relaxing": {"cell_A": [[7.758, 0.0, 0.0], [0.0, 7.758, 0.0], [0.0, 0.0, 10.999]], "symbols": ["Si", "Si", "Si", "Si", "Ge", "Si", "Si", "Ge", "Si", "Si", "Si", "Si", "Si", "Ge", "Si", "Si", "Ge", "Si", "Si", "Si", "Ge", "Ge", "Ge", "Si", "Si", "Si", "Ge", "Si", "Si", "Si", "Ge", "Si"], "positions_A": [[0.0, 0.0, 0.687], [1.94, 0.0, 2.062], [1.94, 1.94, 3.437], [0.0, 1.94, 4.812], [0.0, 0.0, 6.187], [1.94, 0.0, 7.562], [1.94, 1.94, 8.937], [0.0, 1.94, 10.312], [0.0, 3.879, 0.687], [1.94, 3.879, 2.062], [1.94, 5.819, 3.437], [0.0, 5.819, 4.812], [0.0, 3.879, 6.187], [1.94, 3.879, 7.562], [1.94, 5.819, 8.937], [0.0, 5.819, 10.312], [3.879, 0.0, 0.687], [5.819, 0.0, 2.062], [5.819, 1.94, 3.437], [3.879, 1.94, 4.812], [3.879, 0.0, 6.187], [5.819, 0.0, 7.562], [5.819, 1.94, 8.937], [3.879, 1.94, 10.312], [3.879, 3.879, 0.687], [5.819, 3.879, 2.062], [5.819, 5.819, 3.437], [3.879, 5.819, 4.812], [3.879, 3.879, 6.187], [5.819, 3.879, 7.562], [5.819, 5.819, 8.937], [3.879, 5.819, 10.312]]}, "structure_after_relaxing": {"cell_A": [[7.758, 0.0, 0.0], [0.0, 7.758, 0.0], [0.0, 0.0, 10.974]], "symbols": ["Si", "Si", "Si", "Si", "Ge", "Si", "Si", "Ge", "Si", "Si", "Si", "Si", "Si", "Ge", "Si", "Si", "Ge", "Si", "Si", "Si", "Ge", "Ge", "Ge", "Si", "Si", "Si", "Ge", "Si", "Si", "Si", "Ge", "Si"], "positions_A": [[0.007, -0.021, 0.718], [1.919, -0.003, 2.094], [1.936, 1.954, 3.419], [0.004, 1.968, 4.771], [0.039, 0.004, 6.148], [1.944, -0.0, 7.587], [1.96, 1.928, 8.921], [0.03, 1.943, 10.32], [0.014, 3.899, 0.716], [1.941, 3.882, 2.063], [1.939, 5.804, 3.425], [0.027, 5.791, 4.791], [-0.012, 3.876, 6.147], [1.94, 3.879, 7.539], [1.937, 5.831, 8.943], [0.025, 5.815, 10.325], [3.872, 0.003, 0.697], [5.839, 0.02, 2.063], [5.823, 1.947, 3.417], [3.875, 1.964, 4.764], [3.841, -0.0, 6.141], [5.815, -0.005, 7.539], [5.797, 1.977, 8.92], [3.85, 1.967, 10.298], [3.864, 3.877, 0.695], [5.816, 3.859, 2.032], [5.819, 5.812, 3.424], [3.852, 5.794, 4.785], [3.892, 3.879, 6.141], [5.819, 3.884, 7.492], [5.822, 5.781, 8.943], [3.855, 5.792, 10.304]]}}, "second_layer": {"material": "Si0.4375Ge0.5625", "cell": "one special quasirandom structure of 32 atoms", "unstrained_a_by_Vegards_law_A": 5.555, "mean_strain_in_plane_percent": -1.24, "strain_along_growth_axis_percent": 0.64, "mean_tensile_stress_in_plane_GPa": -1.8, "mean_bond_lengths_A": {"Ge–Ge": 2.427, "Si–Ge": 2.385, "Si–Si": 2.347}, "band_gap_eV": {"HSE06": 0.918, "HSE06 with spin–orbit coupling": 0.854}, "HSE06_valleys_above_conduction_edge_eV": {"Δ": [0.0, 0.0, 0.15], "X": [0.13, 0.14, 0.28], "L": [0.47, 0.48, 0.48, 0.46], "Γ": [1.5]}, "splitting_of_top_two_valence_bands_from_its_parents_under_this_strain_eV": 0.079, "small_cells_own_highest_level_above_the_valence_edge_eV": 0.001, "structure_before_relaxing": {"cell_A": [[7.758, 0.0, 0.0], [0.0, 7.758, 0.0], [0.0, 0.0, 11.241]], "symbols": ["Si", "Ge", "Ge", "Si", "Si", "Si", "Ge", "Si", "Ge", "Ge", "Si", "Si", "Ge", "Ge", "Si", "Ge", "Ge", "Si", "Ge", "Si", "Ge", "Si", "Ge", "Ge", "Ge", "Ge", "Si", "Ge", "Ge", "Si", "Si", "Ge"], "positions_A": [[0.0, 0.0, 0.703], [1.94, 0.0, 2.108], [1.94, 1.94, 3.513], [0.0, 1.94, 4.918], [0.0, 0.0, 6.323], [1.94, 0.0, 7.728], [1.94, 1.94, 9.134], [0.0, 1.94, 10.539], [0.0, 3.879, 0.703], [1.94, 3.879, 2.108], [1.94, 5.819, 3.513], [0.0, 5.819, 4.918], [0.0, 3.879, 6.323], [1.94, 3.879, 7.728], [1.94, 5.819, 9.134], [0.0, 5.819, 10.539], [3.879, 0.0, 0.703], [5.819, 0.0, 2.108], [5.819, 1.94, 3.513], [3.879, 1.94, 4.918], [3.879, 0.0, 6.323], [5.819, 0.0, 7.728], [5.819, 1.94, 9.134], [3.879, 1.94, 10.539], [3.879, 3.879, 0.703], [5.819, 3.879, 2.108], [5.819, 5.819, 3.513], [3.879, 5.819, 4.918], [3.879, 3.879, 6.323], [5.819, 3.879, 7.728], [5.819, 5.819, 9.134], [3.879, 5.819, 10.539]]}, "structure_after_relaxing": {"cell_A": [[7.758, 0.0, 0.0], [0.0, 7.758, 0.0], [0.0, 0.0, 11.181]], "symbols": ["Si", "Ge", "Ge", "Si", "Si", "Si", "Ge", "Si", "Ge", "Ge", "Si", "Si", "Ge", "Ge", "Si", "Ge", "Ge", "Si", "Ge", "Si", "Ge", "Si", "Ge", "Ge", "Ge", "Ge", "Si", "Ge", "Ge", "Si", "Si", "Ge"], "positions_A": [[-0.029, 0.014, 0.699], [1.906, -0.02, 2.101], [1.933, 1.932, 3.551], [-0.008, 1.908, 4.935], [-0.001, -0.014, 6.289], [1.907, -0.023, 7.669], [1.901, 1.899, 9.086], [-0.01, 1.908, 10.504], [-0.0, 3.865, 0.671], [1.927, 3.902, 2.13], [1.904, 5.829, 3.519], [-0.006, 5.852, 4.882], [-0.03, 3.893, 6.26], [1.927, 3.899, 7.697], [1.93, 5.854, 9.057], [-0.008, 5.854, 10.449], [3.909, -0.016, 0.726], [5.852, -0.022, 2.102], [5.826, 1.9, 3.522], [3.888, 1.926, 4.911], [3.879, 0.013, 6.318], [5.85, -0.021, 7.669], [5.857, 1.933, 9.057], [3.887, 1.928, 10.477], [3.879, 3.897, 0.699], [5.831, 3.901, 2.13], [5.856, 5.855, 3.494], [3.886, 5.831, 4.853], [3.91, 3.864, 6.289], [5.832, 3.901, 7.694], [5.828, 5.827, 9.031], [3.886, 5.832, 10.418]]}}, "superlattice_before_relaxing": {"cell_A": [[7.758, 0.0, 0.0], [0.0, 7.758, 0.0], [0.0, 0.0, 33.232]], "symbols": ["Si", "Si", "Si", "Si", "Ge", "Si", "Si", "Ge", "Si", "Si", "Si", "Si", "Si", "Ge", "Si", "Si", "Ge", "Si", "Si", "Si", "Ge", "Ge", "Ge", "Si", "Si", "Si", "Ge", "Si", "Si", "Si", "Ge", "Si", "Si", "Si", "Si", "Si", "Si", "Si", "Si", "Si", "Ge", "Si", "Si", "Si", "Si", "Si", "Ge", "Si", "Si", "Ge", "Ge", "Si", "Si", "Si", "Ge", "Si", "Ge", "Ge", "Si", "Si", "Ge", "Ge", "Si", "Ge", "Ge", "Si", "Ge", "Si", "Ge", "Si", "Ge", "Ge", "Ge", "Ge", "Si", "Ge", "Ge", "Si", "Si", "Ge", "Si", "Ge", "Ge", "Si", "Ge", "Ge", "Si", "Si", "Ge", "Si", "Ge", "Si", "Ge", "Ge", "Si", "Ge"], "positions_A": [[0.007, 7.738, 0.718], [1.919, 7.755, 2.094], [1.936, 1.954, 3.419], [0.004, 1.968, 4.771], [0.039, 0.004, 6.148], [1.944, 7.758, 7.587], [1.96, 1.928, 8.921], [0.03, 1.943, 10.32], [0.014, 3.899, 0.716], [1.941, 3.882, 2.063], [1.939, 5.804, 3.425], [0.027, 5.791, 4.791], [7.746, 3.876, 6.147], [1.94, 3.879, 7.539], [1.937, 5.831, 8.943], [0.025, 5.815, 10.325], [3.872, 0.003, 0.697], [5.839, 0.02, 2.063], [5.823, 1.947, 3.417], [3.875, 1.964, 4.764], [3.841, 7.758, 6.141], [5.815, 7.754, 7.539], [5.797, 1.977, 8.92], [3.85, 1.967, 10.298], [3.864, 3.877, 0.695], [5.816, 3.859, 2.032], [5.819, 5.812, 3.424], [3.852, 5.794, 4.785], [3.892, 3.879, 6.141], [5.819, 3.884, 7.492], [5.822, 5.781, 8.943], [3.855, 5.792, 10.304], [0.007, 7.738, 11.692], [1.919, 7.755, 13.068], [1.936, 1.954, 14.393], [0.004, 1.968, 15.745], [0.014, 3.899, 11.69], [1.941, 3.882, 13.037], [1.939, 5.804, 14.399], [0.027, 5.791, 15.765], [3.872, 0.003, 11.671], [5.839, 0.02, 13.037], [5.823, 1.947, 14.391], [3.875, 1.964, 15.738], [3.864, 3.877, 11.669], [5.816, 3.859, 13.005], [5.819, 5.812, 14.398], [3.852, 5.794, 15.759], [7.73, 0.014, 17.16], [1.906, 7.738, 18.562], [1.933, 1.932, 20.012], [7.751, 1.908, 21.396], [7.757, 7.745, 22.75], [1.907, 7.736, 24.13], [1.901, 1.899, 25.547], [7.749, 1.908, 26.964], [7.758, 3.865, 17.132], [1.927, 3.902, 18.591], [1.904, 5.829, 19.98], [7.752, 5.852, 21.343], [7.729, 3.893, 22.721], [1.927, 3.899, 24.158], [1.93, 5.854, 25.518], [7.751, 5.854, 26.91], [3.909, 7.742, 17.187], [5.852, 7.736, 18.562], [5.826, 1.9, 19.983], [3.888, 1.926, 21.372], [3.879, 0.013, 22.779], [5.85, 7.737, 24.13], [5.857, 1.933, 25.517], [3.887, 1.928, 26.938], [3.879, 3.897, 17.159], [5.831, 3.901, 18.59], [5.856, 5.855, 19.955], [3.886, 5.831, 21.314], [3.91, 3.864, 22.75], [5.832, 3.901, 24.155], [5.828, 5.827, 25.492], [3.886, 5.832, 26.879], [7.73, 0.014, 28.34], [1.906, 7.738, 29.743], [1.933, 1.932, 31.192], [7.751, 1.908, 32.576], [7.758, 3.865, 28.313], [1.927, 3.902, 29.772], [1.904, 5.829, 31.161], [7.752, 5.852, 32.524], [3.909, 7.742, 28.368], [5.852, 7.736, 29.743], [5.826, 1.9, 31.163], [3.888, 1.926, 32.553], [3.879, 3.897, 28.34], [5.831, 3.901, 29.771], [5.856, 5.855, 31.135], [3.886, 5.831, 32.495]]}, "superlattice_after_relaxing": {"cell_A": [[7.758, 0.0, 0.0], [0.0, 7.758, 0.0], [0.0, 0.0, 33.232]], "symbols": ["Si", "Si", "Si", "Si", "Ge", "Si", "Si", "Ge", "Si", "Si", "Si", "Si", "Si", "Ge", "Si", "Si", "Ge", "Si", "Si", "Si", "Ge", "Ge", "Ge", "Si", "Si", "Si", "Ge", "Si", "Si", "Si", "Ge", "Si", "Si", "Si", "Si", "Si", "Si", "Si", "Si", "Si", "Ge", "Si", "Si", "Si", "Si", "Si", "Ge", "Si", "Si", "Ge", "Ge", "Si", "Si", "Si", "Ge", "Si", "Ge", "Ge", "Si", "Si", "Ge", "Ge", "Si", "Ge", "Ge", "Si", "Ge", "Si", "Ge", "Si", "Ge", "Ge", "Ge", "Ge", "Si", "Ge", "Ge", "Si", "Si", "Ge", "Si", "Ge", "Ge", "Si", "Ge", "Ge", "Si", "Si", "Ge", "Si", "Ge", "Si", "Ge", "Ge", "Si", "Ge"], "positions_A": [[0.005, 7.759, 0.703], [1.911, 7.759, 2.093], [1.932, 1.962, 3.409], [0.008, 1.972, 4.772], [0.043, 0.003, 6.146], [1.946, 7.757, 7.589], [1.962, 1.93, 8.921], [0.032, 1.946, 10.321], [-0.005, 3.882, 0.68], [1.938, 3.879, 2.027], [1.935, 5.797, 3.406], [0.032, 5.788, 4.788], [7.748, 3.877, 6.148], [1.942, 3.881, 7.538], [1.938, 5.829, 8.946], [0.027, 5.811, 10.329], [3.875, 0.022, 0.722], [5.848, 0.025, 2.069], [5.828, 1.949, 3.423], [3.872, 1.967, 4.758], [3.838, 7.757, 6.134], [5.814, 7.753, 7.537], [5.796, 1.982, 8.92], [3.849, 1.973, 10.302], [3.885, 3.862, 0.686], [5.822, 3.857, 2.034], [5.825, 5.813, 3.422], [3.848, 5.792, 4.772], [3.891, 3.881, 6.135], [5.818, 3.886, 7.487], [5.821, 5.777, 8.946], [3.853, 5.786, 10.309], [0.006, 7.738, 11.688], [1.92, 7.755, 13.058], [1.933, 1.93, 14.411], [-0.007, 1.913, 15.756], [0.02, 3.899, 11.702], [1.938, 3.881, 13.072], [1.936, 5.827, 14.416], [0.017, 5.842, 15.778], [3.872, 0.003, 11.664], [5.837, 0.02, 13.028], [5.823, 1.94, 14.389], [3.884, 1.934, 15.742], [3.857, 3.876, 11.688], [5.819, 3.858, 13.012], [5.819, 5.817, 14.395], [3.859, 5.822, 15.762], [7.736, 0.003, 17.138], [1.908, 7.746, 18.551], [1.932, 1.928, 20.015], [7.747, 1.905, 21.393], [7.756, 7.741, 22.744], [1.906, 7.734, 24.127], [1.9, 1.896, 25.55], [7.748, 1.904, 26.97], [7.76, 3.873, 17.127], [1.93, 3.891, 18.588], [1.908, 5.829, 19.964], [7.75, 5.853, 21.326], [7.727, 3.896, 22.714], [1.927, 3.899, 24.156], [1.93, 5.856, 25.518], [7.749, 5.858, 26.911], [3.901, 7.758, 17.148], [5.847, 7.739, 18.536], [5.827, 1.894, 19.973], [3.89, 1.923, 21.368], [3.88, 0.012, 22.776], [5.851, 7.735, 24.127], [5.858, 1.93, 25.519], [3.888, 1.925, 26.945], [3.876, 3.877, 17.139], [5.827, 3.895, 18.581], [5.851, 5.858, 19.935], [3.887, 5.832, 21.306], [3.911, 3.864, 22.746], [5.833, 3.902, 24.154], [5.828, 5.828, 25.491], [3.887, 5.835, 26.882], [7.726, 0.012, 28.354], [1.903, 7.734, 29.758], [1.932, 1.94, 31.191], [7.76, 1.936, 32.589], [7.757, 3.868, 28.312], [1.925, 3.909, 29.773], [1.9, 5.825, 31.18], [7.754, 5.826, 32.562], [3.913, 7.739, 28.385], [5.855, 7.735, 29.77], [5.828, 1.913, 31.18], [3.88, 1.953, 32.56], [3.88, 3.9, 28.344], [5.833, 3.905, 29.776], [5.86, 5.846, 31.16], [3.885, 5.808, 32.518]]}, "run_times": ["r²SCAN+rVV10 relaxation of a strained layer in VASP, 2 runs (32 atoms): 1,012 to 1,243 s each on 16 vCPUs (AMD EPYC).", "r²SCAN and HSE06 levels of a strained layer in VASP, 2 runs (32 atoms): 1,181 to 1,618 s each on 16 vCPUs (AMD EPYC).", "r²SCAN levels of a strained layer, without and with spin–orbit coupling, in VASP, 2 runs (32 atoms): 587 to 751 s each on 16 vCPUs (AMD EPYC).", "r²SCAN relaxation of the superlattice in VASP (96 atoms): 709 s on 60 vCPUs (AMD EPYC)."]}